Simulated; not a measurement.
{"series": "A free film of tetragonal (P4₂/nmc) ZrO2 with (112) faces, 8 layers of cations thick, at its crystal's own lattice, with n × (HF taken up) on each face of the cell", "what_changes": "the number n", "about": "These values are gathered from the members' own records, and the series may have further members that aren't given here. A pair of members is compared in the methods that have both. The methods disagree on it if two put it in opposite orders, each by more than any stated margin, and it's otherwise too close to tell if one is within that margin. Signs are counted likewise. A percentage is null where the mean size is within the margin. Agreement between methods doesn't show that they're right.", "quantities": [{"quantity": "the mean surface energy of its two faces, against free HF at 0 K, in J/m²", "methods_and_checks": ["Single points, in VASP unless another code is named, on r²SCAN+rVV10 structures that the learned potential PET-MAD searched, at 0 K with static nuclei. One-shot HSE06 is HSE06's energy and levels on r²SCAN+rVV10's orbitals, without self-consistency. It hasn't been checked against measurements. A search with twice the effort, from another seed, found a lower form, by over 0.02 J/m², in 3 of 34 films with an ending or moved ions that keep their phase. The largest gain was 0.09 J/m², or 8% of their mean surface energy. The records give the forms so found, but a film with no such start may have missed as much."], "members": [{"member": "n = 1", "note": "A film that we count as having left this phase is 0.10 J/m² lower in r²SCAN+rVV10. Any faces with which it leaves its phase are passed over, so its faces needn't be those that it has at other thicknesses. The bare film that its change counts from is only metastable, 0.11 J/m² over one that has left the phase, in r²SCAN+rVV10.", "r²SCAN+rVV10": 0.685, "r²SCAN": 0.463, "PBEsol": 0.423, "LDA": 0.572, "one-shot HSE06": 0.361}, {"member": "n = 3", "note": "A film that we count as having left this phase is 0.11 J/m² lower in r²SCAN+rVV10. Any faces with which it leaves its phase are passed over, so its faces needn't be those that it has at other thicknesses. The bare film that its change counts from is only metastable, 0.11 J/m² over one that has left the phase, in r²SCAN+rVV10.", "r²SCAN+rVV10": -0.952, "r²SCAN": -1.065, "PBEsol": -0.962, "LDA": -1.132, "one-shot HSE06": -0.973}], "agreement": {"margin": 0.02, "all methods": {"on_each_member's_sign": {"agree": 2, "disagree": 0}, "on_each_pair's_order": {"agree": 1, "disagree": 0}}, "r²SCAN against r²SCAN+rVV10": {"on_each_member's_sign": {"agree": 2, "disagree": 0}, "on_each_pair's_order": {"agree": 1, "disagree": 0}, "mean_difference": -0.168, "mean_absolute_difference_as_percent_of_the_mean_size": 20.5, "mean_absolute_difference_in_changes_between_members_as_percent_of_their_mean_size": 6.7}, "PBEsol against r²SCAN+rVV10": {"on_each_member's_sign": {"agree": 2, "disagree": 0}, "on_each_pair's_order": {"agree": 1, "disagree": 0}, "mean_difference": -0.136, "mean_absolute_difference_as_percent_of_the_mean_size": 16.6, "mean_absolute_difference_in_changes_between_members_as_percent_of_their_mean_size": 15.4}, "LDA against r²SCAN+rVV10": {"on_each_member's_sign": {"agree": 2, "disagree": 0}, "on_each_pair's_order": {"agree": 1, "disagree": 0}, "mean_difference": -0.147, "mean_absolute_difference_as_percent_of_the_mean_size": 17.9, "mean_absolute_difference_in_changes_between_members_as_percent_of_their_mean_size": 4.1}, "one-shot HSE06 against r²SCAN+rVV10": {"on_each_member's_sign": {"agree": 2, "disagree": 0}, "on_each_pair's_order": {"agree": 1, "disagree": 0}, "mean_difference": -0.173, "mean_absolute_difference_as_percent_of_the_mean_size": 21.1, "mean_absolute_difference_in_changes_between_members_as_percent_of_their_mean_size": 18.5}}}, {"quantity": "the film's energy over the compound's usual crystal, against free HF at 0 K, in meV per cation", "methods_and_checks": ["Single points, in VASP unless another code is named, on r²SCAN+rVV10 structures that the learned potential PET-MAD searched, at 0 K with static nuclei. One-shot HSE06 is HSE06's energy and levels on r²SCAN+rVV10's orbitals, without self-consistency. It hasn't been checked against measurements. A search with twice the effort, from another seed, found a lower form, by over 0.02 J/m², in 3 of 34 films with an ending or moved ions that keep their phase. The largest gain was 0.09 J/m², or 8% of their mean surface energy. The records give the forms so found, but a film with no such start may have missed as much."], "members": [{"member": "n = 1", "note": "A film that we count as having left this phase is 0.10 J/m² lower in r²SCAN+rVV10. Any faces with which it leaves its phase are passed over, so its faces needn't be those that it has at other thicknesses. The bare film that its change counts from is only metastable, 0.11 J/m² over one that has left the phase, in r²SCAN+rVV10.", "r²SCAN+rVV10": 258.4, "r²SCAN": 213.4, "PBEsol": 200.7, "LDA": 219.9, "one-shot HSE06": 200.9}, {"member": "n = 3", "note": "A film that we count as having left this phase is 0.11 J/m² lower in r²SCAN+rVV10. Any faces with which it leaves its phase are passed over, so its faces needn't be those that it has at other thicknesses. The bare film that its change counts from is only metastable, 0.11 J/m² over one that has left the phase, in r²SCAN+rVV10.", "r²SCAN+rVV10": -213.8, "r²SCAN": -227.5, "PBEsol": -199.0, "LDA": -271.8, "one-shot HSE06": -184.2}], "agreement": {"margin": 3.0, "all methods": {"on_each_member's_sign": {"agree": 2, "disagree": 0}, "on_each_pair's_order": {"agree": 1, "disagree": 0}}, "r²SCAN against r²SCAN+rVV10": {"on_each_member's_sign": {"agree": 2, "disagree": 0}, "on_each_pair's_order": {"agree": 1, "disagree": 0}, "mean_difference": -29.3, "mean_absolute_difference_as_percent_of_the_mean_size": 12.4, "mean_absolute_difference_in_changes_between_members_as_percent_of_their_mean_size": 6.6}, "PBEsol against r²SCAN+rVV10": {"on_each_member's_sign": {"agree": 2, "disagree": 0}, "on_each_pair's_order": {"agree": 1, "disagree": 0}, "mean_difference": -21.4, "mean_absolute_difference_as_percent_of_the_mean_size": 15.4, "mean_absolute_difference_in_changes_between_members_as_percent_of_their_mean_size": 15.4}, "LDA against r²SCAN+rVV10": {"on_each_member's_sign": {"agree": 2, "disagree": 0}, "on_each_pair's_order": {"agree": 1, "disagree": 0}, "mean_difference": -48.2, "mean_absolute_difference_as_percent_of_the_mean_size": 20.4, "mean_absolute_difference_in_changes_between_members_as_percent_of_their_mean_size": 4.1}, "one-shot HSE06 against r²SCAN+rVV10": {"on_each_member's_sign": {"agree": 2, "disagree": 0}, "on_each_pair's_order": {"agree": 1, "disagree": 0}, "mean_difference": -13.9, "mean_absolute_difference_as_percent_of_the_mean_size": 18.4, "mean_absolute_difference_in_changes_between_members_as_percent_of_their_mean_size": 18.4}}}, {"quantity": "the film's gap, in eV", "methods_and_checks": ["Single points, in VASP unless another code is named, on r²SCAN+rVV10 structures that the learned potential PET-MAD searched, at 0 K with static nuclei. One-shot HSE06 is HSE06's energy and levels on r²SCAN+rVV10's orbitals, without self-consistency. The crystals' ionisation energies in HSE06, one-shot or self-consistent, against 9 from photoemission on oxides and GaN: 7% off on average (our mark is 10%), and 3 are too large in size; the changes between them are 71% off (mark 50%), and 24 of 27 go the right way. This missed our marks. A search with twice the effort, from another seed, found a lower form, by over 0.02 J/m², in 3 of 34 films with an ending or moved ions that keep their phase. The largest gain was 0.09 J/m², or 8% of their mean surface energy. The records give the forms so found, but a film with no such start may have missed as much. With hydrogen on the faces, the levels depend on which of several nearly tied arrangements is lowest. In 33 of our first 94 watered films with several forms, those within 0.1 eV of each other differed by over 0.5 eV in the vacuum's step, and by up to 1.9 eV, or 30% of an ionisation energy. One-shot gaps are wider than self-consistent ones by 10% in TiO2, 32% in CeO2, and within 5% of them in our other compounds that had both."], "members": [{"member": "n = 1", "note": "A film that we count as having left this phase is 0.10 J/m² lower in r²SCAN+rVV10. Any faces with which it leaves its phase are passed over, so its faces needn't be those that it has at other thicknesses. The bare film that its change counts from is only metastable, 0.11 J/m² over one that has left the phase, in r²SCAN+rVV10.", "r²SCAN+rVV10": 4.46, "one-shot HSE06": 5.72}, {"member": "n = 3", "note": "A film that we count as having left this phase is 0.11 J/m² lower in r²SCAN+rVV10. Any faces with which it leaves its phase are passed over, so its faces needn't be those that it has at other thicknesses. The bare film that its change counts from is only metastable, 0.11 J/m² over one that has left the phase, in r²SCAN+rVV10.", "r²SCAN+rVV10": 4.74, "one-shot HSE06": 5.98}], "agreement": {"margin": 0.05, "one-shot HSE06 against r²SCAN+rVV10": {"on_each_member's_sign": {"agree": 2, "disagree": 0}, "on_each_pair's_order": {"agree": 1, "disagree": 0}, "mean_difference": 1.25, "mean_absolute_difference_as_percent_of_the_mean_size": 27.2, "mean_absolute_difference_in_changes_between_members_as_percent_of_their_mean_size": 7.1}}}, {"quantity": "the crystal's ionisation energy through the film's faces, as their mean, in eV", "methods_and_checks": ["Single points, in VASP unless another code is named, on r²SCAN+rVV10 structures that the learned potential PET-MAD searched, at 0 K with static nuclei. One-shot HSE06 is HSE06's energy and levels on r²SCAN+rVV10's orbitals, without self-consistency. The crystals' ionisation energies in HSE06, one-shot or self-consistent, against 9 from photoemission on oxides and GaN: 7% off on average (our mark is 10%), and 3 are too large in size; the changes between them are 71% off (mark 50%), and 24 of 27 go the right way. This missed our marks. A search with twice the effort, from another seed, found a lower form, by over 0.02 J/m², in 3 of 34 films with an ending or moved ions that keep their phase. The largest gain was 0.09 J/m², or 8% of their mean surface energy. The records give the forms so found, but a film with no such start may have missed as much. With hydrogen on the faces, the levels depend on which of several nearly tied arrangements is lowest. In 33 of our first 94 watered films with several forms, those within 0.1 eV of each other differed by over 0.5 eV in the vacuum's step, and by up to 1.9 eV, or 30% of an ionisation energy. One-shot gaps are wider than self-consistent ones by 10% in TiO2, 32% in CeO2, and within 5% of them in our other compounds that had both."], "members": [{"member": "n = 1", "note": "A film that we count as having left this phase is 0.10 J/m² lower in r²SCAN+rVV10. Any faces with which it leaves its phase are passed over, so its faces needn't be those that it has at other thicknesses. The bare film that its change counts from is only metastable, 0.11 J/m² over one that has left the phase, in r²SCAN+rVV10.", "r²SCAN+rVV10": 8.6, "one-shot HSE06": 9.32}, {"member": "n = 3", "note": "A film that we count as having left this phase is 0.11 J/m² lower in r²SCAN+rVV10. Any faces with which it leaves its phase are passed over, so its faces needn't be those that it has at other thicknesses. The bare film that its change counts from is only metastable, 0.11 J/m² over one that has left the phase, in r²SCAN+rVV10.", "r²SCAN+rVV10": 7.99, "one-shot HSE06": 8.71}], "agreement": {"margin": 0.05, "one-shot HSE06 against r²SCAN+rVV10": {"on_each_member's_sign": {"agree": 2, "disagree": 0}, "on_each_pair's_order": {"agree": 1, "disagree": 0}, "mean_difference": 0.72, "mean_absolute_difference_as_percent_of_the_mean_size": 8.7, "mean_absolute_difference_in_changes_between_members_as_percent_of_their_mean_size": 0.0}}}, {"quantity": "the energy of the change from the bare film, against free HF at 0 K, in eV for each (HF taken up)", "methods_and_checks": ["Single points, in VASP unless another code is named, on r²SCAN+rVV10 structures that the learned potential PET-MAD searched, at 0 K with static nuclei. One-shot HSE06 is HSE06's energy and levels on r²SCAN+rVV10's orbitals, without self-consistency. It hasn't been checked against measurements. A search with twice the effort, from another seed, found a lower form, by over 0.02 J/m², in 3 of 34 films with an ending or moved ions that keep their phase. The largest gain was 0.09 J/m², or 8% of their mean surface energy. The records give the forms so found, but a film with no such start may have missed as much."], "members": [{"member": "n = 1", "note": "A film that we count as having left this phase is 0.10 J/m² lower in r²SCAN+rVV10. Any faces with which it leaves its phase are passed over, so its faces needn't be those that it has at other thicknesses. The bare film that its change counts from is only metastable, 0.11 J/m² over one that has left the phase, in r²SCAN+rVV10.", "r²SCAN+rVV10": -2.826, "r²SCAN": -2.754, "PBEsol": -2.636, "LDA": -2.919, "one-shot HSE06": -2.705}, {"member": "n = 3", "note": "A film that we count as having left this phase is 0.11 J/m² lower in r²SCAN+rVV10. Any faces with which it leaves its phase are passed over, so its faces needn't be those that it has at other thicknesses. The bare film that its change counts from is only metastable, 0.11 J/m² over one that has left the phase, in r²SCAN+rVV10.", "r²SCAN+rVV10": -2.201, "r²SCAN": -2.094, "PBEsol": -1.945, "LDA": -2.284, "one-shot HSE06": -1.928}], "agreement": {"margin": 0.03, "all methods": {"on_each_member's_sign": {"agree": 2, "disagree": 0}, "on_each_pair's_order": {"agree": 1, "disagree": 0}}, "r²SCAN against r²SCAN+rVV10": {"on_each_member's_sign": {"agree": 2, "disagree": 0}, "on_each_pair's_order": {"agree": 1, "disagree": 0}, "mean_difference": 0.0895, "mean_absolute_difference_as_percent_of_the_mean_size": 3.6, "mean_absolute_difference_in_changes_between_members_as_percent_of_their_mean_size": 5.6}, "PBEsol against r²SCAN+rVV10": {"on_each_member's_sign": {"agree": 2, "disagree": 0}, "on_each_pair's_order": {"agree": 1, "disagree": 0}, "mean_difference": 0.223, "mean_absolute_difference_as_percent_of_the_mean_size": 8.9, "mean_absolute_difference_in_changes_between_members_as_percent_of_their_mean_size": 10.6}, "LDA against r²SCAN+rVV10": {"on_each_member's_sign": {"agree": 2, "disagree": 0}, "on_each_pair's_order": {"agree": 1, "disagree": 0}, "mean_difference": -0.088, "mean_absolute_difference_as_percent_of_the_mean_size": 3.5, "mean_absolute_difference_in_changes_between_members_as_percent_of_their_mean_size": 1.6}, "one-shot HSE06 against r²SCAN+rVV10": {"on_each_member's_sign": {"agree": 2, "disagree": 0}, "on_each_pair's_order": {"agree": 1, "disagree": 0}, "mean_difference": 0.197, "mean_absolute_difference_as_percent_of_the_mean_size": 7.8, "mean_absolute_difference_in_changes_between_members_as_percent_of_their_mean_size": 24.3}}}, {"quantity": "the mean surface stress, in N/m", "methods_and_checks": ["Single points, in VASP unless another code is named, on r²SCAN+rVV10 structures that the learned potential PET-MAD searched, at 0 K with static nuclei. One-shot HSE06 is HSE06's energy and levels on r²SCAN+rVV10's orbitals, without self-consistency. It hasn't been checked against measurements. A search with twice the effort, from another seed, found a lower form, by over 0.02 J/m², in 3 of 34 films with an ending or moved ions that keep their phase. The largest gain was 0.09 J/m², or 8% of their mean surface energy. The records give the forms so found, but a film with no such start may have missed as much."], "members": [{"member": "n = 1", "note": "A film that we count as having left this phase is 0.10 J/m² lower in r²SCAN+rVV10. Any faces with which it leaves its phase are passed over, so its faces needn't be those that it has at other thicknesses. The bare film that its change counts from is only metastable, 0.11 J/m² over one that has left the phase, in r²SCAN+rVV10.", "r²SCAN+rVV10": 0.41}, {"member": "n = 3", "note": "A film that we count as having left this phase is 0.11 J/m² lower in r²SCAN+rVV10. Any faces with which it leaves its phase are passed over, so its faces needn't be those that it has at other thicknesses. The bare film that its change counts from is only metastable, 0.11 J/m² over one that has left the phase, in r²SCAN+rVV10.", "r²SCAN+rVV10": -0.28}]}]}